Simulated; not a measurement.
{"formula": "RaU(PO4)2", "space_group": "C2/c", "property": "effective masses", "method": {"name": "r²SCAN+U without spin–orbit coupling or phonons, as the bare bands' conductivity masses, averaged over each edge's carriers at 300 K", "program": "The DFT code and BoltzTraP2 26.3.1"}, "notes": ["A carrier's mass is the harmonic mean over directions.", "The distance to the next band is the least at one k-point, among the states within 0.1 eV of the edge.", "A density-of-states mass is that of one band with both spins which would hold as many carriers.", "The moments are held in their order, which a real crystal may have lost at 300 K. Another order, even of nearly the same energy, can halve or double a heavy mass.", "Values are capped at 50 mₑ. A heavier mass is only rough, and the interpolation's noise can make it far too light.", "These masses can depend strongly on the U, and with the same U two codes differed by a quarter in one of our tests. Real carriers in such a crystal may hop as small polarons, which are left out.", "In reality an actinide's 5f bands are much changed by spin–orbit coupling and by correlation, which are left out, so the figures for any edge that is made of them are only a rough guide.", "Coordinates of k are in the reciprocal axes of the conventional cell.", "The remaining notes are on the crystal's structure and ground state.", "Nearly all the compounds of Ra from which the hull is built are copies of like elements' compounds, so a missing competing phase is likelier than usual.", "The ground state's moments on uranium are the spins alone, without the orbital moments that spin–orbit coupling brings. The real moments on uranium, and their order, may be quite different, or they may vanish.", "In our tests on UO₂, CeO₂ and CeF₃, the gap in r²SCAN+U was about 1 to 3 eV too narrow (against the measured gaps in Chen and Kaltsoyannis, J. Phys. Chem. C 126, 11426, 2022; Lukens et al., Chemical Science, 2023; and Itoh et al., Journal of Luminescence, 2009).", "With spin–orbit coupling a gap in r²SCAN+U is usually too narrow, so it needn't be nearer the real one than the gap without.", "r²SCAN+U can choose the wrong magnetic order, or give one to a crystal that really has none."], "caution": "Some of these results are doubtful; see the notes after them.", "values": {"electron_mass_mₑ": "over 50", "electron_masses_by_direction_mₑ": {"along c": 28, "along b": "over 50", "normal to the bc plane": "over 50"}, "electron_density_of_states_mass_mₑ": 20, "effective_density_of_conduction_states_at_300_K_per_cm3": 2.3e+21, "conduction_bottom_at": "Γ", "distance_to_the_next_conduction_band_of_its_spin_eV": 0.0, "distance_to_the_conduction_bottom_of_the_other_spin_eV": 1.03, "hole_mass_mₑ": 21, "hole_masses_by_direction_mₑ": {"along b": 13, "along c": 16, "normal to the bc plane": "over 50"}, "hole_density_of_states_mass_mₑ": 9.0, "effective_density_of_valence_states_at_300_K_per_cm3": 6.8e+20, "valence_top_at": "zone-boundary point k = (1, 0, 0)", "distance_to_the_next_valence_band_of_its_spin_eV": 0.0, "distance_to_the_valence_top_of_the_other_spin_eV": 1.62}, "structure": {"cell": {"a": 13.04, "b": 5.431, "c": 9.497, "beta": 102.86}, "sites": [["Ra", "4c", 0.25, 0.25, 0], ["U", "4e", 0, 0.1826, 0.25], ["P", "8f", 0.0874, 0.2606, 0.612], ["O", "8f", 0.0283, 0.1839, 0.9086], ["O", "8f", 0.1078, 0.4871, 0.1862], ["O", "8f", 0.1197, 0.2786, 0.4652], ["O", "8f", 0.1498, 0.0525, 0.7045]], "relaxed_in": "r²SCAN+U (U = 1 eV on uranium)", "starting_structure": "a guess, made by putting other elements into another crystal's structure, with its cell estimated from like compounds, by learned potentials and a fit to DFT's volumes"}, "ground_state": {"method": "r²SCAN+U", "program": "dft", "energy_above_hull_meV_per_atom": 0, "magnetic_order": "ferromagnetic", "kind_of_order_is_decided_in_this_method": false}, "notes_on_the_results": {"notes": ["The conduction band comes within 0.02 eV of its bottom at the zone-boundary point k = (1, 0, 0) too.", "Electrons, whose edge lies at Γ: 28.5 mₑ along c, 480 along b and 4000 normal to the bc plane, with a harmonic mean of 80. Their band comes within 0.02 eV of that edge at the zone-boundary point k = (1, 0, 0), where the gap counts as direct. Their density-of-states mass, that of one band with both spins which would hold as many carriers as all their valleys do, is 20.1 mₑ. At the edge's own wavevector, the next band of its spin lies 0.06 eV higher. Among the states within 0.1 eV of the edge, that vertical distance falls to zero. The other spin's edge lies about 1.03 eV higher.", "Holes, whose edge lies at the zone-boundary point k = (1, 0, 0): 12.6 mₑ along b, 15.9 along c and 680 normal to the bc plane, with a harmonic mean of 20.9. Their density-of-states mass, that of one band with both spins which would hold as many carriers as all their valleys do, is 9.02 mₑ. At the edge's own wavevector, the next band of its spin lies 0.10 eV lower. Among the states within 0.1 eV of the edge, that vertical distance falls to zero. The other spin's edge lies about 1.62 eV lower.", "The gap of these bands, 1.82 eV, is well under HSE06's, 3.36, so their edges may be other states than the real ones, or have other shapes.", "The interpolation failed our checks on a uniform k-mesh of 192 points, so these masses are from one of 480, with any finer points near the band edges.", "A check of the slopes at some points suggests that the interpolation makes the electrons about 12% too heavy.", "The remaining notes are on the crystal's structure and ground state.", "The magnetic order is undecided, since the lowest states are too close to rank with confidence.", "An order of the f orbitals shifts atoms by up to 0.03 Å, which is averaged out in the structure that is given."], "on_the_method": {"known_error": "We have no test on magnets or on bands as narrow as its electrons' and holes', whose masses depend strongly on the functional and the U, and whose real carriers often hop as small polarons."}}, "run_times": {"this_property": ["r²SCAN+U single point with band energies, 10 runs (24 atoms, 120 k-points, spin-polarised): from 2.6 min (bands at 1 k-point) to 7.4 min (bands at 320 k-points) on 16 vCPUs (Intel Xeon), summing to 49 min.", "BoltzTraP2, band interpolation and Boltzmann transport, 2 runs (24 atoms, 9 bands): 4 s (67 irreducible k-points) and 9 s (400 irreducible k-points) on 4 vCPUs (AMD EPYC).", "Together these used 13 vCPU-hours."]}}